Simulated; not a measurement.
{"formula": "Pb2Ti3O8", "space_group": "C2/m", "property": "point defect", "of": {"defect": "Al on Ti's site", "site": ["Ti", "2a", 0, 0, 0]}, "method": {"name": "HSE06 supercell at one k-point, with the atoms held where r²SCAN+rVV10 left them after a search in PBEsol, and corrected for its size", "program": "VASP 6.6.1, with our DFT code for the band gap and the permittivities, and pydefect 0.10.1 for the correction", "known_error": "Only two deep acceptors' levels were checked, which were 0.06 and 0.13 eV deeper than measured."}, "notes": ["This Al has no valence electron left to give once the defect's charge is −1, so at +1 the further holes are on the host's atoms. Only the nearest neighbours are listed, so longer bonds may be left out.", "In such a compound of Pb and Ti, HSE06's gap may be too wide as well as too narrow, and the levels' depths err with it.", "The remaining notes are on the crystal's structure and ground state.", "The gap in r²SCAN+rVV10 is typically 20 to 30% too narrow, by our tests."], "caution": "Some of these results are doubtful; see the notes after them.", "values": {"host_band_gap_eV": 2.81, "stable_charges": [1, -1], "transition_levels": [{"charges": "+1/-1", "above_valence_band_eV": 0.3, "below_conduction_band_eV": 2.51}]}, "structure": {"cell": {"a": 12.214, "b": 5.999, "c": 5.133, "beta": 109.71}, "sites": [["Pb", "4i", 0.2933, 0, 0.8368], ["Ti", "2a", 0, 0, 0], ["Ti", "4h", 0, 0.2591, 0.5], ["O", "4i", 0.0874, 0, 0.3974], ["O", "4i", 0.4022, 0, 0.5365], ["O", "8j", 0.0905, 0.2273, 0.8908]], "relaxed_in": "r²SCAN+rVV10", "starting_structure": "a calculated one, made by putting other elements into a structure from the Materials Project or the Crystallography Open Database and relaxing it with the learned potential PET-OMat"}, "ground_state": {"method": "r²SCAN+rVV10", "program": "our DFT code", "energy_above_hull_meV_per_atom": 39, "magnetic_order": "none"}, "notes_on_the_results": {"notes": ["Charges from +1 to −1 were calculated, in a supercell of 65 atoms whose images lie 9.7 Å apart. There, at one mean-value k-point, away from Γ, VASP relaxed ten defect structures with PBEsol, and then, with r²SCAN+rVV10, the best at each charge that the defect held. A relaxation stops, often at its first step in the second functional, once it is predicted to gain under 4 meV more in the first or 8 meV in the second, and that gain is counted. One that runs out of steps may have up to 50 meV left. The size correction (after Kumagai and Oba) uses a static permittivity of 27 to 83 by axis. Of two sites it is on the one that is lowest at a charge of −1, by 0.16 eV in PBEsol. Its other charges were started only there, and on another site its levels may differ.", "VASP then ran HSE06 on four of the defect's structures and on the perfect cell, with the atoms held. Those are the states that were stable in r²SCAN or might become so, and the hybrid hasn't tested any other charge. The valence-band top is the perfect cell's highest level, moved by r²SCAN's step from its k-point to the true top, and the gap of 2.8 eV is HSE06's by our DFT code. These values leave out spin–orbit coupling, which narrows the ground state's gap by 0.06 eV.", "As the Fermi level rises through the gap, the defect's charge goes from +1 to −1. (+1/−1) lies 0.30 eV above the valence-band top and 2.51 eV below the conduction-band bottom. It takes more than one electron at once (negative U), and there the charge 0 lies 0.30 eV higher by a hydrogen-like estimate.", "Counting from the valence-band top, the study from r²SCAN+rVV10's energies, in the same gap, has (+1/−1) at 0.25 eV.", "At a charge of −1, it has 6 O at 1.91 Å, where Ti had 6 O at 1.95 Å. At a charge of +1, it has 6 O at 1.85 to 2.06 Å, where Ti had 6 O at 1.95 Å, and lies 0.3 Å off the site."]}, "run_times": {"this_property": ["Our DFT code, r²SCAN single point, 2 runs (13 atoms): 8 s (60 k-points) and 14 s (240 k-points) on 4 vCPUs (Intel Xeon 6975P-C).", "Our DFT code, r²SCAN single point with band energies, 3 runs (13 atoms): from 10 s (60 k-points, bands at 10 k-points) to 32 s (60 k-points, bands at 116 k-points) on 4 vCPUs, summing to 56 s.", "Our DFT code, HSE06 single point (13 atoms, 60 k-points): 39 s on 16 vCPUs (AMD EPYC).", "Our DFT code, r²SCAN DFPT Γ-point phonons, permittivity and Born charges with their ground state (13 atoms, 84 k-points, further k-points of its own for the field's response): 1.9 min on 4 vCPUs (Intel Xeon Platinum 8488C).", "pydefect, finite-size charge corrections, 16 runs: 2 to 4 s each on 4 vCPUs (AMD EPYC), summing to 38 s.", "Its runs, timed or not, include those on the perfect crystal, and the semilocal search for the defect's structures."]}}